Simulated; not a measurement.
{"formula": "RbLiHg2Cl6", "space_group": "R-3", "property": "effective masses", "method": {"name": "r²SCAN+rVV10 without spin–orbit coupling or phonons, as the bare bands' conductivity masses, averaged over each edge's carriers at 300 K", "program": "The DFT code and BoltzTraP2 26.3.1", "known_error": "We have no test on bands as narrow as its holes', whose masses depend strongly on the functional, and whose real carriers often hop as small polarons, while in our tests the electrons' masses of 12 semiconductors were 8% off HSE06's."}, "notes": ["A carrier's mass is the harmonic mean over directions.", "The distance to the next band is the least at one k-point, among the states within 0.1 eV of the edge.", "Spin–orbit coupling on its heavy atoms can change the masses markedly.", "Values are capped at 50 mₑ. A heavier mass is only rough, and the interpolation's noise can make it far too light.", "Coordinates of k are in the reciprocal axes of the conventional cell.", "The remaining notes are on the crystal's structure and ground state.", "The gap of a halide in r²SCAN+rVV10 is typically 25 to 35% too narrow, by our tests."], "values": {"electron_mass_mₑ": 0.66, "electron_masses_by_direction_mₑ": {"in the ab plane": 0.56, "along c": 1.1}, "electron_density_of_states_mass_mₑ": 0.65, "effective_density_of_conduction_states_at_300_K_per_cm3": 1.3e+19, "conduction_bottom_at": "Γ", "distance_to_the_next_conduction_band_eV": 0.86, "hole_mass_mₑ": 4.4, "hole_masses_by_direction_mₑ": {"in the ab plane": 2.9, "along c": "over 50"}, "hole_density_of_states_mass_mₑ": 14, "effective_density_of_valence_states_at_300_K_per_cm3": 1.3e+21, "valence_top_at": "zone-boundary point k = (0, 0, 1.5)", "distance_to_the_next_valence_band_eV": 0.0}, "structure": {"cell": {"a": 6.6, "c": 23.373}, "sites": [["Rb", "3a", 0, 0, 0], ["Li", "3b", 0, 0, 0.5], ["Hg", "6c", 0, 0, 0.1728], ["Cl", "18f", 0.0078, 0.3251, 0.5629]], "relaxed_in": "r²SCAN+rVV10", "starting_structure": "a calculated one from the Alexandria database"}, "ground_state": {"method": "r²SCAN+rVV10", "program": "dft", "energy_above_hull_meV_per_atom": 47, "magnetic_order": "none"}, "notes_on_the_results": {"notes": ["Holes, whose edge lies at the zone-boundary point k = (0, 0, 1.5): 2.94 mₑ in the ab plane and 350 along c, with a harmonic mean of 4.39. Their density-of-states mass, with all bands and valleys, is 13.9 mₑ. Two bands meet at the edge, to within 5 meV.", "The interpolation failed our checks on a uniform k-mesh of 245 points, so these masses are from one of 567, with any finer points near the band edges.", "The remaining notes are on the crystal's structure and ground state.", "The crystal's relaxation began in space group P-1 with 10 atoms in the primitive cell, and ended within 0.03 Å of the higher symmetry of space group R-3."]}, "run_times": {"this_property": ["r²SCAN+rVV10 single point with band energies, 10 runs (10 atoms, 48 k-points): from 5 s (bands at 123 k-points) to 25 s (bands at 769 k-points) on 16 vCPUs, summing to 2.7 min.", "BoltzTraP2, band interpolation and Boltzmann transport (10 atoms, 5 bands, 654 irreducible k-points): 8 s on 4 vCPUs (AMD EPYC).", "BoltzTraP2, band interpolation and Boltzmann transport (10 atoms, 5 bands, 1,826 irreducible k-points): 30 s on 32 vCPUs (AMD EPYC).", "Together these used 60 vCPU-minutes."]}}